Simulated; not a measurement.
{"formula": "Sr2Cu3Ga5", "space_group": "Ibam", "property": "orbital make-up of the electronic states", "method": {"name": "r²SCAN, with Löwdin's projections of the states", "program": "our DFT code", "known_error": "In our tests on 61 crystals, our DFT code and VASP agreed within 0.05 eV on a centre and 1 point on a share nine times in ten, but another choice of orbitals often changes a share by 10 to 60% of itself, and typically moves a centre by 0.1 eV, or by 0.3 for an early metal's d and 0.7 for a metal's p."}, "notes": ["Our DFT code projects the states on free atoms' orbitals, made orthogonal by Löwdin's method, and our own script averages over energy, so counts and shares are approximate.", "A shell's centre is the mean energy of the middle 80% of its filled states, over all its element's atoms, and its marks are the means around their 10% and 90% points. Its count includes its share of the bonds, so a formally empty shell has one too.", "Energies are from the Fermi level, and states are counted down to −12 eV, or −17 for Ga 4s and Ga 4p. A shell may have gaps between its marks, so its centre is a mean and needn't be a level. Weight in a distant band can pull a mark far out, and the centre too.", "Densities of states are of both spins, and are converged to about 5%, except beside narrow peaks and in dips. Those at the Fermi level are averaged over about 0.1 eV, so beside a steep edge they take in its tail.", "The rest of the states lies in shells that aren't named, such as most elements' outer s, or in no orbital, as between the atoms. Most metals' empty p shells aren't projected on, so their neighbours' counts and shares take in part of that weight.", "The empty d shell of Sr is projected on for the shares, and not for the counts.", "The d shell of Sr is wide enough to take in part of the neighbours' states, so its weight at the Fermi level can be too high."], "structure": {"cell": {"a": 10.485, "b": 12.061, "c": 6.042}, "sites": [["Sr", "8j", 0.2491, 0.3721, 0], ["Cu", "4a", 0, 0, 0.25], ["Cu", "8j", 0.1256, 0.624, 0], ["Ga", "4b", 0.5, 0, 0.25], ["Ga", "8g", 0, 0.2512, 0.25], ["Ga", "8j", 0.134, 0.1171, 0]], "relaxed_in": "r²SCAN", "starting_structure": "a calculated one from the Alexandria database"}, "values": {"filled_shells": {"Cu 3d": {"electrons_per_atom": 9.7, "centre_eV": -3.2, "lower_mark_eV": -3.8, "upper_mark_eV": -2.5}, "Ga 4s": {"electrons_per_atom": 1.3, "centre_eV": -6.17, "lower_mark_eV": -9.0, "upper_mark_eV": -1.8}, "Ga 4p": {"electrons_per_atom": 2.5, "centre_eV": -2.64, "lower_mark_eV": -6.9, "upper_mark_eV": -0.4}}, "states_at_the_fermi_level_per_eV_per_atom": 0.37, "mean_states_per_eV_per_atom_in_ranges_from_the_fermi_level": {"−1.5 to 0 eV": 0.46, "−0.3 to 0 eV": 0.42, "0 to 0.3 eV": 0.38, "0 to 1.5 eV": 0.32}, "shares_at_the_fermi_level_percent": {"Ga 4p": 55, "Sr 4d": 23, "Cu 3d": 8, "Ga 4s": 6, "the rest": 7}, "states_at_the_fermi_level_per_eV_per_atom_of_its_element": {"Sr 4d": 0.43, "Cu 3d": 0.1, "Ga 4s": 0.043, "Ga 4p": 0.41}}, "ground_state": {"method": "r²SCAN", "program": "our DFT code", "energy_above_hull_meV_per_atom": 37, "magnetic_order": "none"}, "notes_on_the_results": {"notes": ["Within 1.5 eV of the Fermi level the density of states, per eV and atom and averaged over about 0.1 eV, is highest (0.56) at −0.90 eV. Within 1.5 eV of the Fermi level it is lowest (0.25) at the upper end of that range."]}, "run_times": {"this_property": ["Our DFT code, r²SCAN single point with density of states, 2 runs (20 atoms, 7×7×7 k-mesh, 13×13×13 k-mesh for the density of states): 90 s to 1.8 min each on 16 vCPUs (AMD EPYC).", "Of these, the runs added for the analysis of the shells (methods run: r²SCAN) used 28 vCPU-minutes.", "Of these, the runs added for the analysis of the Fermi level (methods run: r²SCAN) used 24 vCPU-minutes.", "A calculation may also rest on runs that weren't added for it."]}}